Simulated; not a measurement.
{"formula": "KCrO3Cl", "space_group": "P2_1/c", "property": "electric field gradients and quadrupole couplings", "method": {"name": "r²SCAN", "program": "dft", "known_error": "In our tests on 74 crystals, 83 quadrupole couplings of various elements lay typically 10% from the measured ones, and within 25% four times in five, though small ones can be far off."}, "notes": ["The gradients are for atoms at rest. Vzz is the tensor's principal value of largest size. A coupling is the size of eQVzz/h, for the isotope's tabulated quadrupole moment Q (Stone, IAEA, INDC(NDS)-0833, 2021). A site's number counts its element's sites in the structure's order.", "The remaining notes are on the crystal's structure and ground state.", "In a chromate or an alkali metal's vanadate, the gap in r²SCAN can be too wide, as four were by 15 to 23% in our tests."], "caution": "Some of these results are doubtful; see the notes after them.", "structure": {"cell": {"a": 8.099, "b": 7.273, "c": 7.732, "beta": 93.12}, "sites": [["K", "4e", 0.1737, 0.1433, 0.141], ["Cr", "4e", 0.2214, 0.623, 0.1368], ["Cl", "4e", 0.4485, 0.7193, 0.6533], ["O", "4e", 0.0709, 0.7336, 0.619], ["O", "4e", 0.2089, 0.5026, 0.3087], ["O", "4e", 0.2213, 0.0105, 0.4726]], "relaxed_in": "r²SCAN", "starting_structure": "a measured one from the Crystallography Open Database"}, "values": {"sites": {"K": {"Vzz_1e21_V_per_m2": 1.54, "asymmetry": 0.98, "isotope": "39K", "quadrupole_coupling_size_MHz": 2.24, "highest_NQR_line_MHz": 1.29}, "Cr": {"Vzz_1e21_V_per_m2": 5.66, "asymmetry": 0.11, "isotope": "53Cr", "quadrupole_coupling_size_MHz": 20.5, "highest_NQR_line_MHz": 10.3}, "Cl": {"Vzz_1e21_V_per_m2": 15.6, "asymmetry": 0.09, "Vzz_axis": "towards a neighbouring Cr", "isotope": "35Cl", "quadrupole_coupling_size_MHz": 30.7, "highest_NQR_line_MHz": 15.4}, "O1": {"Vzz_1e21_V_per_m2": -5.5, "asymmetry": 0.74, "isotope": "17O", "quadrupole_coupling_size_MHz": 3.4, "highest_NQR_line_MHz": 0.94}, "O2": {"Vzz_1e21_V_per_m2": -5.42, "asymmetry": 0.75, "isotope": "17O", "quadrupole_coupling_size_MHz": 3.36, "highest_NQR_line_MHz": 0.926}, "O3": {"Vzz_1e21_V_per_m2": -5.35, "asymmetry": 0.77, "isotope": "17O", "quadrupole_coupling_size_MHz": 3.31, "highest_NQR_line_MHz": 0.91}}}, "ground_state": {"method": "r²SCAN", "program": "dft", "energy_above_hull_meV_per_atom": 9, "magnetic_order": "none"}, "notes_on_the_results": {"notes": ["Among the atoms of Cl, Vzz lies along 2 different directions.", "By Löwdin's projections, Cl's p orbital along the axis of Vzz holds 1.62 electrons, and the two across it 1.89 each on average. These counts move charge from anions to cations, so they compare only between sites with like neighbours, and to about 0.03 electron. In our tests such counts followed large changes of a gradient, but not always those of about 10%.", "Where the asymmetry is near 1, Vzz's sign and axis say little."]}, "run_times": {"this_property": ["r²SCAN single point with electric field gradients (24 atoms, 90 k-points): 12 s on 16 vCPUs (AMD EPYC).", "r²SCAN single point (24 atoms, 90 k-points): 18 s on 16 vCPUs (AMD EPYC).", "Together these used 8.0 vCPU-minutes."]}}